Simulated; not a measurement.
{"formula": "Zr2Ni2Sn", "space_group": "P4_2/mnm", "property": "Raman spectrum", "method": {"name": "harmonic modes at Γ, from force constants by perturbation theory in r²SCAN", "program": "The DFT code, with our own scripts for the modes and their symmetries", "known_error": "In our tests on 8 metals, half of 23 measured Raman lines were met within 2.1%, but three were 13 to 15% off."}, "notes": ["The lines' areas aren't calculated.", "The k-points can move a metal's low modes far: in our tests a denser mesh raised one by half in one metal, and made a large imaginary one real in another.", "The values leave out spin–orbit coupling."], "caution": "Some of these results are doubtful; see the notes after them.", "values": {"lines_allowed_by_symmetry": 20, "strongest_line_cm-1": null, "strongest_line_percent_of_area": null, "strongest_line_efficiency_1e-9_per_cm_per_sr": null, "total_efficiency_1e-9_per_cm_per_sr": null, "lines": [{"frequency_cm-1": 86, "symmetry": "B1g", "kinetic_energy_and_motion": "Sn 63%, Zr 33%"}, {"frequency_cm-1": 91, "symmetry": "A1g", "kinetic_energy_and_motion": "Ni 62%, Zr 38%"}, {"frequency_cm-1": 109, "symmetry": "Eg", "kinetic_energy_and_motion": "Zr 67%, Ni 27%"}, {"frequency_cm-1": 114, "symmetry": "Eg", "kinetic_energy_and_motion": "Sn 66%, Zr 30%"}, {"frequency_cm-1": 125, "symmetry": "B1g", "kinetic_energy_and_motion": "Zr 51%, Ni 47%"}, {"frequency_cm-1": 126, "symmetry": "B2g", "kinetic_energy_and_motion": "Sn 87%"}, {"frequency_cm-1": 133, "symmetry": "A1g", "kinetic_energy_and_motion": "Zr 87%"}, {"frequency_cm-1": 135, "symmetry": "Eg", "kinetic_energy_and_motion": "Sn 83%, Ni 16%"}, {"frequency_cm-1": 153, "symmetry": "Eg", "kinetic_energy_and_motion": "Ni 69%, Zr 29%"}, {"frequency_cm-1": 159, "symmetry": "B1g", "kinetic_energy_and_motion": "Zr 49%, Ni 40%"}, {"frequency_cm-1": 162, "symmetry": "Eg", "kinetic_energy_and_motion": "Ni 89%"}, {"frequency_cm-1": 165, "symmetry": "B2g", "kinetic_energy_and_motion": "Ni 67%, Zr 22%"}, {"frequency_cm-1": 169, "symmetry": "Eg", "kinetic_energy_and_motion": "Ni 72%, Sn 19%"}, {"frequency_cm-1": 177, "symmetry": "B2g", "kinetic_energy_and_motion": "Zr 66%, Ni 32%"}, {"frequency_cm-1": 198, "symmetry": "B1g", "kinetic_energy_and_motion": "Zr 66%, Sn 24%"}, {"frequency_cm-1": 205, "symmetry": "B2g", "kinetic_energy_and_motion": "Zr 95%"}, {"frequency_cm-1": 209, "symmetry": "A1g", "kinetic_energy_and_motion": "Zr 62%, Ni 38%"}, {"frequency_cm-1": 213, "symmetry": "Eg", "kinetic_energy_and_motion": "Zr 59%, Ni 23%, Sn 18%"}, {"frequency_cm-1": 236, "symmetry": "A1g", "kinetic_energy_and_motion": "Ni 86%"}, {"frequency_cm-1": 252, "symmetry": "B2g", "kinetic_energy_and_motion": "Ni 91%"}], "optical_modes_by_where_symmetry_allows_them": {"Raman": "4A1g + 4B1g + 5B2g + 7Eg", "infrared": "4A2u + 8Eu", "neither Raman nor infrared": "2A1u + 3A2g + 4B1u + B2u"}}, "structure": {"cell": {"a": 7.067, "c": 6.82}, "sites": [["Zr", "4f", 0.1556, 0.1556, 0], ["Zr", "4g", 0.3178, 0.6822, 0], ["Ni", "8j", 0.3743, 0.3743, 0.215], ["Sn", "4d", 0, 0.5, 0.25]], "relaxed_in": "r²SCAN", "starting_structure": "a calculated one from the Materials Project"}, "ground_state": {"method": "r²SCAN", "program": "dft", "energy_above_hull_meV_per_atom": 37, "magnetic_order": "none"}, "notes_on_the_results": {"notes": ["In r²SCAN the crystal has no gap, so any laser would be in resonance.", "A separate calculation of its harmonic spectrum, by frozen waves, found no imaginary mode at its own wavevectors."]}, "run_times": {"this_property": ["r²SCAN DFPT Γ-point phonons with their ground state (20 atoms, 250 k-points): 52 min on 16 vCPUs (AMD EPYC)."]}}